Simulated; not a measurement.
{"kind": "a ferroelectric domain wall in a random alloy", "material": "Al₀.₅₈₃Sc₀.₄₁₇N", "phase": "wurtzite (P6₃mc), whose non-polar parent has flat hexagonal layers. That phase is assumed, and needn't be the stable one, nor switch in practice", "condition": "on its own relaxed lattice", "wall": "180° wall on (11-20), the armchair inversion boundary", "method": "Plane-wave PAW DFT at 0 K, with no applied field and no zero-point energy, in the DFT code, whose builds are named with the runs below. The main method is r²SCAN+rVV10, on whose forces the structures were relaxed. The periodic cell has 240 sites and two walls, and is 25 Å long. It holds one random arrangement (number 1), with the guests spread evenly over the planes, and its lattice is the single domain's, relaxed in the host's shape. The wall's energy is the mean of four walls, from two cells in which the domains have changed places, so that the alloy's local preference for either domain cancels. One wall was then put at four places, 1.7 Å apart, which climbing elastic bands join, with the wall held flat, so that all the rows of atoms in one plane reverse together. A wall that moves row by row meets lower barriers. The learned potential PET-MAD proposed starts and steps. It relaxed 6 shaken copies of each single domain, 11 of each place of the wall and several starting paths for each band, and DFT tried the lowest. A copy of a single domain in which a row had reversed wasn't counted, though in a rich alloy one can be lower. The values in r²SCAN, PBEsol, LDA and HSE06 are single points on the main method's structures, stretched as each one's lattice of the pure host is, which tend to agree better than separate relaxations would. In a rich alloy the pure host's stretch leaves the other methods under stress. The DFT code's energies are on a shifted 2×2×1 k-mesh, at a cutoff of 540 eV (510 in HSE06). Its search for lower electronic states was on for each of those points, which were closed shells, without spin.", "numerical_checks": "One arrangement in a small cell is only a sample. Along one series of AlScN the wall's energy strayed from a smooth trend by up to about 20%. Barriers hold only for the cell that is named, since in AlN eight lone defects' effects on one changed by 100% of their mean size, on average, in a cell of twice the area.", "series": ["The 180° wall on (11-20), the armchair inversion boundary, in AlN alloyed with Sc, in arrangement 1, changing the share of its Al that is replaced", "The 180° wall on (11-20), the armchair inversion boundary, in AlN with about 42% of its Al replaced, in arrangement 1, changing the guests"], "lab_check": "No measured barrier or binding energy was found, nor any directly measured wall energy, so those are unchecked. The main method met five of six marks on walls' structure and gap, which were set beforehand. At GaN's (10-10) wall one domain's Ga layers lie 7.5 pm along c from the other's N layers, against a measured 8 ± 1 (7% less), and the wall expands by 4.7 pm, against 0 ± 4, which is the miss (1.7% of the planes' spacing; Labat et al., doi:10.1021/acsnano.5b03857). That plane is lower than (11-20), as is seen. The gap there is unchanged within 0.4%, where luminescence suggests a fall of 0.55% (arXiv:1607.04036). That met its mark only barely, so small changes of a gap shouldn't be trusted. In GaN with 31% Sc, the steps between facing columns are 2% larger for the metals, and 15% smaller for N, than those imaged in a film that its authors modelled at that share (arXiv:2312.08645).", "wall_energy_mJ_per_m2": {"r²SCAN+rVV10": 182, "r²SCAN": 176, "PBEsol": 167, "LDA": 175, "HSE06": 172}, "mean_barrier_of_the_three_steps_in_both_directions_mJ_per_m2": {"r²SCAN+rVV10": 139, "r²SCAN": 141, "PBEsol": 121, "LDA": 128, "HSE06": 136}, "agreement": "The methods agree on the sign of the wall's energy, and span 8% of the largest value. The methods agree on the sign of the mean barrier to one step of the wall, and span 14% of the largest value.", "frame": "The wall lies in the xy plane, with the domain A above it and B below, and a step moves it upwards, so that B grows. From the non-polar parent, A's cations are shifted against its anions towards +x, and B's towards −x, and at a 90° wall both towards +z as well. A row is a line of atoms along x.", "steps": [{"band": 1, "cations_in_the_rows_that_reverse": {"Al": 5, "Sc": 3}, "barrier_upwards_and_downwards_eV": {"r²SCAN+rVV10": [1.077, 1.144], "r²SCAN": [1.092, 1.157], "PBEsol": [0.948, 0.997], "LDA": [0.98, 1.037], "HSE06": [1.065, 1.117]}}, {"band": 2, "cations_in_the_rows_that_reverse": {"Sc": 4, "Al": 4}, "barrier_upwards_and_downwards_eV": {"r²SCAN+rVV10": [0.887, 0.919], "r²SCAN": [0.901, 0.928], "PBEsol": [0.772, 0.818], "LDA": [0.805, 0.849], "HSE06": [0.865, 0.896]}}, {"band": 3, "cations_in_the_rows_that_reverse": {"Al": 5, "Sc": 3}, "barrier_upwards_and_downwards_eV": {"r²SCAN+rVV10": [0.823, 1.052], "r²SCAN": [0.841, 1.065], "PBEsol": [0.731, 0.906], "LDA": [0.755, 0.939], "HSE06": [0.816, 1.034]}}], "in_r²SCAN+rVV10": {"lattice_Å": {"a": 3.317, "c": 4.935}, "shift_between_the_domains_as_a_share_of_the_pure_host's": 0.803, "wall's_area_in_the_cell_Å2": 113.4, "pure_host's_wall_energy_mJ_per_m2": 299, "bonds_and_charges": {"about": "An ion's neighbours are the counter-ions within 1.27 times the mean of its three shortest bonds.", "in_a_single_domain": {"Al": {"ions_by_number_of_neighbours": {"4": 70}, "shortest_mean_longest_bond_Å": [1.848, 1.915, 2.05], "least_and_most_Bader_charge": [2.48, 2.5]}, "N": {"least_and_most_Bader_charge": [-2.5, -1.8]}, "Sc": {"ions_by_number_of_neighbours": {"4": 44, "5": 6}, "shortest_mean_longest_bond_Å": [2.005, 2.096, 2.625], "least_and_most_Bader_charge": [1.86, 1.9]}}, "within_2.9_Å_of_the_walls": {"Al": {"ions_by_number_of_neighbours": {"4": 38}, "shortest_mean_longest_bond_Å": [1.837, 1.912, 2.067], "least_and_most_Bader_charge": [2.48, 2.5]}, "N": {"least_and_most_Bader_charge": [-2.5, -1.98]}, "Sc": {"ions_by_number_of_neighbours": {"4": 20, "5": 6}, "shortest_mean_longest_bond_Å": [2.002, 2.111, 2.585], "least_and_most_Bader_charge": [1.87, 1.91]}}}}, "gap_on_the_k-mesh,_which_misses_Γ,_in_a_single_domain_and_with_the_walls_eV": {"r²SCAN+rVV10": [3.72, 3.47], "HSE06": [4.63, 4.38]}, "structure_in_r²SCAN+rVV10": {"about": "The atoms within 2.9 Å of the plane where the domains were joined, in Å.", "cell": [[9.87, 0.0, 0.0], [0.0, 11.491, 0.0], [-0.025, 2.746, 24.902]], "atoms": ["Sc -0.046 4.732 -2.515", "Al 2.199 6.603 -2.460", "N 0.315 6.775 -2.465", "N 2.524 4.657 -2.525", "Sc -0.148 10.493 -2.567", "Al 2.229 1.000 -2.498", "N 0.330 1.060 -2.494", "N 2.689 10.646 -2.528", "Sc 4.708 4.735 -2.503", "Al 7.202 6.610 -2.407", "N 5.337 6.699 -2.281", "N 7.701 4.804 -2.424", "Sc 4.827 10.528 -2.529", "Al 7.194 0.916 -2.657", "N 5.321 0.975 -2.723", "N 7.542 10.512 -2.635", "Al -0.281 1.898 -0.906", "Al 2.230 3.685 -0.834", "N 0.337 3.626 -0.850", "N 2.783 1.877 -0.870", "Al -0.195 7.570 -0.836", "Sc 2.386 9.461 -0.844", "N 0.172 9.405 -0.869", "N 2.749 7.389 -0.862", "Sc 4.903 1.855 -0.929", "Al 7.230 3.818 -0.895", "N 5.321 3.818 -0.820", "N 7.626 1.952 -1.088", "Al 4.670 7.569 -0.777", "Sc 7.282 9.388 -0.891", "N 5.070 9.420 -0.707", "N 7.765 7.409 -0.835", "Sc 0.159 10.541 0.850", "Al 2.866 0.908 0.797", "N -0.206 1.095 0.836", "N 2.286 10.635 0.843", "Sc 0.224 4.678 0.880", "Al 2.806 6.559 0.833", "N -0.107 6.722 0.874", "N 2.457 4.663 0.853", "Al 5.347 10.411 0.890", "Sc 7.565 1.023 0.835", "N 4.863 0.725 0.835", "N 7.319 10.496 0.821", "Sc 5.254 4.799 0.946", "Al 7.857 6.550 0.833", "N 4.723 6.772 0.907", "N 7.495 4.645 0.847", "Al 0.390 7.600 2.467", "Sc 2.813 9.574 2.506", "N -0.159 9.392 2.528", "N 2.276 7.565 2.342", "Al 0.403 1.847 2.488", "Al 2.837 3.721 2.506", "N -0.189 3.602 2.555", "N 2.393 1.833 2.448", "Al 5.330 7.575 2.453", "Sc 7.607 9.451 2.541", "N 5.026 9.519 2.575", "N 7.203 7.449 2.330", "Sc 5.143 1.802 2.605", "Al 7.800 3.675 2.516", "N 4.705 3.790 2.641", "N 7.200 1.887 2.690"]}, "run_times": ["r²SCAN+rVV10 relaxation of the unit cell, with starts or steps proposed by the learned potential PET-MAD, and its Berry phases (4 atoms): 26 s on 8 vCPUs (AMD EPYC).", "r²SCAN+rVV10 relaxations and elastic bands of a clean wall in the DFT code, with starts or steps proposed by the learned potential PET-MAD (60 atoms): 322 s on 8 vCPUs (AMD EPYC).", "r²SCAN+rVV10 single points, with a search for lower electronic states (60 atoms): 61 s on 8 vCPUs (AMD EPYC).", "r²SCAN+rVV10 relaxations of the alloy's two single domains, in the DFT code, with starts or steps proposed by the learned potential PET-MAD (240 atoms): 676 s on 16 vCPUs (AMD EPYC).", "r²SCAN+rVV10 relaxations of the alloy with the wall at one place, in the DFT code, with starts or steps proposed by the learned potential PET-MAD, 5 runs (240 atoms): 380 to 525 s each on 16 vCPUs (AMD EPYC).", "r²SCAN+rVV10 elastic bands of one step of the wall, in the DFT code, with starts or steps proposed by the learned potential PET-MAD, 3 runs (240 atoms): 1,692 to 3,465 s each on 16 vCPUs (AMD EPYC).", "r²SCAN+rVV10 single points, with a search for lower electronic states (240 atoms): 2,268 s on 16 vCPUs (AMD EPYC).", "r²SCAN relaxation of the unit cell, with starts or steps proposed by the learned potential PET-MAD, and its Berry phases (4 atoms): 22 s on 8 vCPUs (AMD EPYC).", "r²SCAN single points, with a search for lower electronic states (240 atoms): 2,099 s on 16 vCPUs (AMD EPYC).", "PBEsol relaxation of the unit cell, with starts or steps proposed by the learned potential PET-MAD, and its Berry phases (4 atoms): 20 s on 8 vCPUs (AMD EPYC).", "PBEsol single points, with a search for lower electronic states (240 atoms): 590 s on 16 vCPUs (AMD EPYC).", "LDA relaxation of the unit cell, with starts or steps proposed by the learned potential PET-MAD, and its Berry phases (4 atoms): 17 s on 8 vCPUs (AMD EPYC).", "LDA single points, with a search for lower electronic states (240 atoms): 616 s on 16 vCPUs (AMD EPYC).", "HSE06 relaxation of the unit cell, with starts or steps proposed by the learned potential PET-MAD (4 atoms): 19 s on 8 vCPUs (AMD EPYC).", "HSE06 single points, with a search for lower electronic states (240 atoms): 210 s on one H200."]}